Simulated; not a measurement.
{"formula": "Li3PaI7", "space_group": "Cm", "property": "refractive index and optical absorption", "method": {"name": "r²SCAN+rVV10 by independent particles, moved to HSE06's gap, without excitons, local fields, phonons or spin–orbit coupling", "program": "dft", "known_error": "We have no test on magnets, and in our tests on 54 other crystals with direct gaps over 1.2 eV, it missed the refractive index measured below the gap by 3% on average."}, "notes": ["Spin–orbit coupling, which is left out, splits a partly filled f shell, and may change the gap and this spectrum markedly.", "The onsets share the error of HSE06's gap. We have no test on such magnets, and in our tests on four magnetic dioxides of actinides HSE06 missed the measured gap by 0.3 eV on average.", "The remaining notes are on the crystal's structure and ground state.", "Few compounds of Pa have been made, so a missing competing phase is likelier than usual.", "A partly filled 5f shell has several states in r²SCAN, and a calculation can end in one that is up to 0.1 eV per atom above the lowest, with another gap and another ranking of the magnetic orders.", "r²SCAN puts the filled 5f levels of protactinium too high and the empty ones too low, so the real gap may be much wider than r²SCAN's, as it was by 1.5 to 2 eV in our tests of three dioxides.", "With spin–orbit coupling a gap in r²SCAN+rVV10 is usually too narrow, so it needn't be nearer the real one than the gap without.", "r²SCAN+rVV10 can choose the wrong magnetic order, or give one to a crystal that really has none."], "caution": "Some of these results are doubtful; see the notes after them.", "values": {"refractive_index_at_long_wavelengths": 1.83, "electronic_permittivity": 3.36, "refractive_index_at_589_nm": 1.88, "refractive_index_at_589_nm_by_polarisation": {"at 12° from c": 1.86, "at 28° from a": 1.87, "along b": 1.9}, "birefringence_at_long_wavelengths": 0.036, "birefringence_at_589_nm": 0.039, "abbe_number": 28, "onset_of_direct_absorption_at_1_per_μm_eV": 4.33, "onset_above_band_gap_eV": 1.1, "onset_of_direct_absorption_at_10_per_μm_eV": 5.14, "direct_absorption_at_589_nm_per_μm": 0, "efficiency_of_an_ideal_solar_cell_0.5_μm_thick_by_direct_absorption_percent": 0.1}, "structure": {"cell": {"a": 14.061, "b": 8.47, "c": 9.837, "beta": 130.31}, "sites": [["Li", "2a", 0, 0, 0], ["Li", "4b", 0.0489, 0.266, 0.6627], ["Pa", "2a", 0.504, 0, 0.0928], ["I", "2a", 0.4435, 0, 0.7325], ["I", "2a", 0.5428, 0, 0.4375], ["I", "2a", 0.9602, 0, 0.6883], ["I", "4b", 0.1899, 0.2408, 0.2285], ["I", "4b", 0.3106, 0.2623, 0.9398]], "relaxed_in": "r²SCAN+rVV10", "starting_structure": "a calculated one from the Alexandria database"}, "ground_state": {"method": "r²SCAN+rVV10", "program": "dft", "energy_above_hull_meV_per_atom": 82, "magnetic_order": "antiferromagnetic"}, "notes_on_the_results": {"notes": ["Every transition is moved up by 2.10 eV, which makes the least direct gap 3.23 eV, as in HSE06. That is also its band gap, to within 0.02 eV.", "The transition across r²SCAN+rVV10's least direct gap is forbidden or nearly so: its Kane energy 2|p|²/m is under 0.01 eV. No transition at that point up to 3.0 eV higher has a mean Kane energy of 1 eV.", "Direct absorption that is under 1 per μm, but can still matter in a thick piece, begins at the least direct gap of 3.23 eV.", "Some polarisation reaches 1 per μm at 4.30 eV, and at 4.42 eV all of them do, a spread of 0.12 eV. The first polarisation lies at 29° from b and the last at 30° from a, 59° apart.", "Up to 10 eV, the mean ε₂, smoothed by 0.1 eV, has peaks of 3.5 at 6.4 eV and 6.2 at 9.1 eV.", "The shift exceeds the gap that it corrects, so the strength of the absorption near the edge is uncertain. Where that absorption is strong, the index is uncertain too, even at long wavelengths. In a magnet one shift for all transitions is crude, and those within an ion's own shell, which colour many such crystals, are missing. With Pa, spin–orbit coupling could lower the edge by anything from almost nothing to about 1.2 eV, and no value from this spectrum is corrected for that. If p, d or f levels of Pa and I form a band edge, spin–orbit coupling mixes them, which can brighten a weak or forbidden transition, though not one that parity forbids, and can shrink the spread between polarisations. r²SCAN+rVV10 misplaces the f levels of Pa, so the transitions from or to them are unreliable.", "The remaining notes are on the crystal's structure and ground state.", "The ground state's moments on protactinium are the spins alone, without the orbital moments that spin–orbit coupling brings. The real moments on protactinium, and their order, may be quite different, or they may vanish.", "The spins lie 8.2 Å or more apart and hardly couple, so they would be paramagnetic at all but the lowest temperatures.", "The ground state's band edges weren't searched for again with spin–orbit coupling, so its gap with that may be too wide."]}, "run_times": {"this_property": ["HSE06 single point with band energies, 2 runs (22 atoms, 8 k-points, bands at 4 k-points, spin-polarised): 15 to 18 min each on 32 vCPUs (Intel Xeon).", "PBEsol+U single point, 2 runs (22 atoms, 4 k-points, spin-polarised): 58 to 97 s each on 4 vCPUs (Intel Xeon).", "PBEsol+U search for the lowest filling of the orbitals (22 atoms, 4 k-points, spin-polarised, light settings): 4.0 min on 4 vCPUs (Intel Xeon).", "r²SCAN+rVV10 single point with independent-particle optics, with its SCF unconverged (22 atoms, 48 k-points, 172 empty bands, spin-polarised): 24 min on 16 vCPUs (Intel Xeon).", "r²SCAN+rVV10 single point with independent-particle optics (22 atoms, 48 k-points, 172 empty bands, k·p interpolation between the k-points, spin-polarised): 36 min on 32 vCPUs (AMD EPYC).", "r²SCAN+rVV10 single point with independent-particle optics (22 atoms, 48 k-points, 1 k-point for the optics, 63 empty bands, spin-polarised): 25 min on 16 vCPUs (Intel Xeon).", "Together these used 50 vCPU-hours."]}}